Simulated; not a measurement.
{"formula": "TbMgSn", "space_group": "I4/mmm", "property": "Mössbauer parameters", "of": {"nucleus": "119Sn"}, "method": {"name": "r²SCAN", "program": "our DFT code", "known_error": "In our tests its isomer shifts missed 27 measured ones by 0.12 mm/s on average, and its splittings were typically a quarter off, and too large for tin(II)."}, "notes": ["The parameters are for atoms at rest. Velocities are for the γ ray of 23.87 keV. The splitting has the sign of eQVzz, for the excited level's tabulated quadrupole moment Q of −132 mb (Stone, IAEA, INDC(NDS)-0833, 2021).", "The isomer shift is against CaSnO₃ or SnO₂, from the density at the nucleus by a straight line that is fitted to the measured shifts of 27 sites. How well it ranks similar crystals hasn't been tested. Any hyperfine field from the 4f moments of Tb is left out.", "Spin–orbit coupling is left out, which can move the gradients at and beside Sn. In our tests it moved some heavy elements' by next to nothing, and Bi's in Bi₂Se₃ by over half.", "The remaining notes are on the crystal's structure and ground state.", "Tb is calculated as trivalent, with its 4f electrons held in the core, so their moment and levels are left out. Its PAW file is pslibrary's, regenerated with an added f projector that was set by agreement with VASP.", "The ground state's values with spin–orbit coupling are our DFT code's without it, plus the changes that VASP finds in r²SCAN, since our DFT code can't add it with our PAW files that hold 4f electrons in the core."], "caution": "The crystal's structure or ground state is in some doubt; see the notes after the results.", "structure": {"cell": {"a": 4.398, "c": 15.897}, "sites": [["Tb", "4e", 0, 0, 0.166], ["Mg", "4c", 0, 0.5, 0], ["Sn", "4e", 0, 0, 0.3641]], "relaxed_in": "r²SCAN", "starting_structure": "a calculated one from the Materials Project"}, "values": {"sites": {"Sn": {"isomer_shift_mm_per_s": 1.84, "quadrupole_splitting_mm_per_s": -0.55, "Vzz_1e21_V_per_m2": 6.62, "asymmetry": 0, "Vzz_axis": "along c (towards a neighbouring Tb)"}}}, "ground_state": {"method": "r²SCAN", "program": "our DFT code", "energy_above_hull_meV_per_atom": 0, "magnetic_order_without_4f_moments": "none"}, "notes_on_the_results": {"notes": ["By Löwdin's projections, Sn's valence shell holds 1.47 s and 3.62 p electrons, of which the p orbital along the axis of Vzz holds 1.21 electrons, and the two across it 1.20 each on average. These counts move charge from anions to cations, so they compare only between sites with like neighbours, and to about 0.03 electron. In our tests an imbalance of under 0.2 electron followed the gradient poorly. In a few test crystals an s electron was worth about +3.6 mm/s of shift, and a p electron −0.4.", "The remaining notes are on the crystal's structure and ground state.", "Learned potentials relaxed some other structures of this formula and put them higher, and DFT didn't calculate them, so one may still be lower."]}, "run_times": {"this_property": ["Our DFT code, r²SCAN single point with electric field gradients (6 atoms, 2,700 k-points): 9 s on 16 vCPUs (AMD EPYC).", "Our DFT code, r²SCAN single point with electric field gradients (6 atoms, 1,200 k-points): 15 s on 4 vCPUs (AMD EPYC).", "Our DFT code, r²SCAN single point (6 atoms, 576 k-points): 13 s on 4 vCPUs (AMD EPYC).", "Together these used 4.3 vCPU-minutes."]}}